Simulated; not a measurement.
{"title": "First ligand exchange, on β-Si₃N₄(0001) with 6.0 NH₂ and 6.0 NH per nm²: Pt(MeCp)Me₃ binds at N–H and loses Me as CH₄", "sort": "first ligand exchange", "process": "Steps of this sort occur in a precursor's half-cycle of atomic layer deposition. These molecules and this surface are one of many combinations that were calculated for comparison, and need not be a working process.", "equation": "N–H* + Pt(MeCp)Me₃ → N–Pt(MeCp)Me₂* + CH₄", "notation": "A star marks what is bound to the surface. MeCp is methylcyclopentadienyl and Me is methyl.", "surface": "β-Si₃N₄(0001) with 6.0 NH₂ and 6.0 NH per nm²", "molecules": ["Pt(MeCp)Me₃, trimethyl(methylcyclopentadienyl)platinum", "CH₄, methane"], "series": [{"series": "on several surfaces: Pt(MeCp)Me₃ binds at X–H and loses Me as CH₄", "what_changes": "the surface", "here": "β-Si₃N₄(0001) with 6.0 NH₂ and 6.0 NH per nm²"}], "method": {"slab": "The slab was cut from the bulk crystal, with five atomic planes. Its lowest layers are held at the bulk's places, and their cut bonds are capped with H. Its top was annealed with the learned potential PET-MAD-S 1.6, and r²SCAN+rVV10 then chose among several forms. The cell has r²SCAN+rVV10's own lattice constants. The crystal's own narrow channels run straight through the slab, to its held back. For this record DFT relaxed all but the 60 held atoms of the slab's 159 (Si₄₅N₆₉H₄₅), in a periodic cell of 13.16 by 13.16 Å at 120° (1.50 nm²) that is 27.5 Å high. Any DFT that went into making the slab beforehand, as for its lattice constants, was done in our DFT code, another plane-wave PAW code.", "dft": "Plane-wave PAW DFT in VASP 6.6.1, with a cutoff of 500 eV, the Γ point alone, Gaussian smearing of 0.01 eV and a dipole correction. Each gas is one molecule in a box, at the same cutoff. The PAW datasets are VASP's C_GW_new, H_GW, N_GW_new, Pt_sv_GW and Si, whose projectors are applied in real space on slabs. Structures were converged on r²SCAN+rVV10's own forces, to 0.03 eV/Å unless a doubt says otherwise, by our optimiser, in which a learned potential only chooses the next point. Each energy is then a single point from a fresh start, with its total moment held at a whole number. Where a closed shell on a slab had orbitals that polarise easily, or a narrow gap, a start with opposed moments was tried too, and a triplet if that won, if the gap was narrow or, in r²SCAN+rVV10, if one atom had filled and empty levels close together. A molecule with a small gap was tried at other total moments. Other methods began from r²SCAN+rVV10's moments, and on a slab kept an open shell's total. The lowest state is given, and that search can miss a lower one. The values in HSE06-D3(BJ), rev-vdW-DF2 and RPBE are such single points on r²SCAN+rVV10's structures, and not those methods' own minima or saddles. RPBE has no dispersion term, so can put a state that dispersion binds, as it does a large adsorbed molecule, far too high. Short launches in RPBE start each run, seed its spins, and print the charges of r²SCAN+rVV10's orbitals, which they then hold still. Their energies and forces, of which VASP can warn, aren't used.", "search": "Paths were searched with the potential PET-MAD (PET-MAD-S 1.6, learned from r²SCAN without spin), with D3(BJ) added. From 18 choices of reacting atoms it relaxed 255 poses with the bonds half made, tried to climb from 34 of them to saddles, and drove the bonds from 20 other starts, and found 47 paths, repeats included. The choices were of these sorts: at an NH₂ bonded to one Si, with that group's own hydrogen; at an NH bonded to two Si, with that group's own hydrogen; at an NH₂ bonded to one Si, with the proton of a neighbour, an NH bonded to two Si; at an NH bonded to two Si, with the proton of a neighbour, an NH₂ bonded to one Si; at an NH bonded to two Si, with that group's own hydrogen, from a start that also touches an NH₂ bonded to one Si; at an NH₂ bonded to one Si, with that group's own hydrogen, from a start that also touches an NH bonded to two Si; at an NH₂ bonded to one Si, with that group's own hydrogen, from a start that also touches an NH₂ bonded to one Si. A second learned potential made 192 further searches for saddles and relaxed 200 poses of the adsorbed gas. 6 of the lowest paths were then tried in DFT. The record gives one that runs downhill from the gas if there is one, and otherwise the lowest, preferring those without side reactions. Each saddle has a negative curvature in DFT, and was followed down on both sides. A lower path, or another reaction altogether, may exist. Any barrier between the gas and the path's start wasn't searched for in DFT.", "clusters": "A value “on a cluster” is the slab's in HSE06-D3(BJ), plus the named method's less HSE06-D3(BJ)'s on C9H25N3PtSi2, which is cut from each structure around the reacting atoms, with H on its 5 cut bonds. A gas is its own cluster. Those runs are PySCF's, all-electron and scalar-relativistic (X2C), with density fitting and no counterpoise correction. The functionals are in x2c-TZVPPall with added diffuse functions, and the VV10 and rVV10 terms are evaluated on densities that were converged without them. Whatever the cluster leaves out, such as most of a molecule's binding by dispersion, stays the hybrid's. As a test of the cut, the change from r²SCAN+rVV10 to HSE06-D3(BJ) in the barrier differs by 0.05 eV between cluster and slab, or 2% of that value. In six other cases, ωB97M-V's values on a cluster lay a mean 0.07 eV (6%) from its values on the whole slab in our DFT code, mostly binding more, and 0.19 eV (25%) for one adsorption.", "zero_point_terms": "They are harmonic, from the vibrations of 13 atoms at and around the reacting bonds, with all the others held. Each is for r²SCAN+rVV10's own states, and needn't suit a method whose value is between others. None is given for a value whose free molecule isn't wholly among those atoms. DFT's are from central differences of 0.03 Å, which soften the turning of an X–H, so that a free H₂'s or HF's reads up to about 200i cm⁻¹. "}, "known_errors": ["This sort of step missed our check against measurements. Against 4 measured apparent activation energies, of silanes with silica's OH and of water with Al–CH₃, with zero-point terms added, r²SCAN+rVV10 was off by 0.27 eV on average (31% of their mean size), and too low in 2. On the same structures the error was 0.26 eV (30%) in HSE06-D3(BJ), 0.28 eV (33%) in rev-vdW-DF2, 0.48 eV (56%) in RPBE. Of 5 differences over 0.3 eV between those cases, r²SCAN+rVV10 had the right sign in 3, and was off by 0.45 eV (55%) on average. One reference was measured in supercritical CO₂, and one is our slope through two measured rates. No barrier of a metal precursor, or on a nitride, was checked. As a rough test of energies, one molecule's ligand exchanges in r²SCAN+rVV10 released this share of a whole cycle's measured heat, which includes the film's condensation: 72% for Al₂O₃. These checks, and any counts of repeated searches, are from calculations in our DFT code, another code. On our DFT code's structures for 81 cases, VASP's barriers and energies differed from that code's by a mean 0.016 eV in r²SCAN+rVV10 (1.4% of their mean size), by 0.009 eV or less in HSE06-D3(BJ) and RPBE (under 1%), and by 0.031 eV in rev-vdW-DF2 (3%). In the 38 quickest of 64 cases that were repeated whole, r²SCAN+rVV10's values differed by a median 0.013 eV (1%). But three of those searches ended with another path or site, and had values up to fourfold, or 1.5 eV, apart.", "In 97 random steps of this kind, searched with one potential, a second search with twice the tries found a path more than 0.1 eV lower, or one with no barrier, in 16, where barriers averaged 0.9 eV. Three slower ones hadn't ended, and neither search can find a mechanism that wasn't among its routes.", "In our DFT code, a finer k-mesh moved barriers and reaction energies by under 0.01 eV on average (under 1%), and by 0.17 eV at most.", "Energies are electronic ones, extrapolated to no smearing, with no zero-point, thermal or entropy terms and no spin–orbit coupling. They hold for this slab and coverage, and the slab's size wasn't varied for this case."], "reacting_bonds": {"site_and_mechanism": "at an NH₂ bonded to one Si, with that group's own hydrogen, from a start that also touches an NH₂ bonded to one Si (as the search began, since a pair that it drew together doesn't meet on the path)", "bonds_to_form": ["H147–C174", "Pt160–N143"], "bonds_to_break": ["N143–H147", "Pt160–C174"], "pairs_that_the_search_drew_together": ["Pt160–N134"]}, "outcome": "Two saddles were found on the path.", "values": [{"quantity": "barrier", "definition": "The energy of saddle 2 less that of the adsorbed complex. It's the path's largest rise from a minimum to a later saddle. The path itself starts 0.09 eV above the latter, and no barrier between those two was calculated.", "eV": {"r²SCAN+rVV10": 2.06, "HSE06-D3(BJ)": 2.13, "rev-vdW-DF2": 2.04, "RPBE": 2.48, "ωB97M-V on a cluster": 2.42}, "agreement": "The slab's 3 methods with dispersion span 0.09 eV, or 4% of r²SCAN+rVV10's value.", "zero_point_term_to_add_eV": {"r²SCAN+rVV10": -0.14}}, {"quantity": "saddle's energy from the gas", "definition": "The energy of saddle 2 less that of the reactants apart. It's negative where the saddle lies below the gas's level.", "eV": {"r²SCAN+rVV10": 1.4, "HSE06-D3(BJ)": 1.43, "rev-vdW-DF2": 1.48, "RPBE": 2.84, "ωB97M-V on a cluster": 1.73}, "agreement": "The slab's 3 methods with dispersion agree on the sign, and span 0.08 eV, or 6% of r²SCAN+rVV10's value. RPBE, without dispersion, has the same sign as r²SCAN+rVV10."}, {"quantity": "reverse barrier", "definition": "The energy of saddle 2 less that of the path's end. It's the largest such rise on the way back from the path's end.", "eV": {"r²SCAN+rVV10": 1.2, "HSE06-D3(BJ)": 1.26, "rev-vdW-DF2": 1.25, "RPBE": 1.63, "ωB97M-V on a cluster": 1.32}, "agreement": "The slab's 3 methods with dispersion span 0.06 eV, or 5% of r²SCAN+rVV10's value.", "zero_point_term_to_add_eV": {"r²SCAN+rVV10": -0.08}}, {"quantity": "largest rise", "definition": "Each method's own largest rise from one state to a later one, between the reactants and the products, among the states that it calculated. In r²SCAN+rVV10 it's from the adsorbed complex to saddle 2.", "eV": {"r²SCAN+rVV10": 2.06, "HSE06-D3(BJ)": 2.13, "rev-vdW-DF2": 2.04, "RPBE": 2.84, "ωB97M-V on a cluster": 2.42}, "agreement": "The slab's 3 methods with dispersion span 0.09 eV, or 4% of r²SCAN+rVV10's value.", "zero_point_term_to_add_eV": {"r²SCAN+rVV10": -0.14}}, {"quantity": "adsorption energy", "definition": "The energy of the adsorbed complex less that of the reactants apart. It's negative where the gas binds, before it reacts. Only places near the reacting sites were searched.", "eV": {"r²SCAN+rVV10": -0.66, "HSE06-D3(BJ)": -0.71, "rev-vdW-DF2": -0.56, "RPBE": 0.36, "ωB97M-V on a cluster": -0.69}, "agreement": "The slab's 3 methods with dispersion agree on the sign, and span 0.15 eV, or 23% of r²SCAN+rVV10's value. RPBE, without dispersion, has the opposite sign to r²SCAN+rVV10."}, {"quantity": "reaction energy", "definition": "The energy of the products apart less that of the reactants apart. It's negative where the step releases energy. The surface after was relaxed from this path's end, and may not be in its lowest form.", "eV": {"r²SCAN+rVV10": 0.24, "HSE06-D3(BJ)": 0.2, "rev-vdW-DF2": 0.3, "RPBE": 1.28, "ωB97M-V on a cluster": 0.33}, "agreement": "The slab's 3 methods with dispersion agree on the sign, and span 0.10 eV, or 42% of r²SCAN+rVV10's value. RPBE, without dispersion, has the same sign as r²SCAN+rVV10."}, {"quantity": "reaction energy to the lowest product found", "definition": "The same equation's energy, to the lowest product of a separate search over sites and conformers, which a learned potential proposed and DFT relaxed. No path to that product was calculated. This case's series take this value. Its route or site, before it relaxed: at an NH₂ bonded to one Si, with that group's own hydrogen. In it N134 is bonded to H140, Si86 and Pt160; Pt160 is bonded to N134, C182, C174, C161, C166, C162, C165 and C164.", "eV": {"r²SCAN+rVV10": -0.01, "HSE06-D3(BJ)": -0.1, "rev-vdW-DF2": 0.06, "RPBE": 1.1}, "agreement": "The slab's 3 methods with dispersion disagree on the sign, and span 0.16 eV."}, {"quantity": "reaction energy before anything leaves", "definition": "The energy of the path's end less that of the reactants apart.", "eV": {"r²SCAN+rVV10": 0.2, "HSE06-D3(BJ)": 0.17, "rev-vdW-DF2": 0.24, "RPBE": 1.21, "ωB97M-V on a cluster": 0.4}, "agreement": "The slab's 3 methods with dispersion agree on the sign, and span 0.07 eV, or 35% of r²SCAN+rVV10's value. RPBE, without dispersion, has the same sign as r²SCAN+rVV10."}, {"quantity": "desorption energy of what leaves", "definition": "The energy of the products apart less that of the path's end. It includes the surface's relaxation afterwards, and no barrier to it was searched for.", "eV": {"r²SCAN+rVV10": 0.04, "HSE06-D3(BJ)": 0.03, "rev-vdW-DF2": 0.06, "RPBE": 0.07, "ωB97M-V on a cluster": -0.07}, "agreement": "The slab's 3 methods with dispersion agree on the sign, and span 0.03 eV. RPBE, without dispersion, has the same sign as r²SCAN+rVV10. ωB97M-V on a cluster has the opposite sign to r²SCAN+rVV10.", "zero_point_term_to_add_eV": {"r²SCAN+rVV10": -0.02}}], "rate_constants": {"about": "log₁₀ of rates in s⁻¹ over one saddle at one site, by harmonic transition-state theory. Each takes its method's energies, and r²SCAN+rVV10's quantum vibrations of the atoms that the zero-point terms cover, with those under 50 cm⁻¹ raised to that. The spread is that of the methods with dispersion. It isn't the whole error, since tunnelling, other paths, anharmonic motion and the other atoms' entropy are left out. None is given where a barrier is too low for the theory, or from a molecule that the method binds by under 3kT. They haven't been checked against measurements, and aren't rates of growth or etching.", "tables": [{"of": "From the adsorbed complex over saddle 2. The molecule can desorb instead, so this doesn't rank gases by how readily they react.", "rates": [{"celsius": 100, "log10_per_second": {"r²SCAN+rVV10": -13.5, "HSE06-D3(BJ)": -14.5, "rev-vdW-DF2": -13.3, "RPBE": null, "ωB97M-V on a cluster": -18.4}, "spread_in_decades": 5.1}, {"celsius": 200, "log10_per_second": {"r²SCAN+rVV10": -8.0, "HSE06-D3(BJ)": -8.8, "rev-vdW-DF2": -7.8, "RPBE": null, "ωB97M-V on a cluster": -11.8}, "spread_in_decades": 4.0}, {"celsius": 300, "log10_per_second": {"r²SCAN+rVV10": -4.4, "HSE06-D3(BJ)": -5.1, "rev-vdW-DF2": -4.3, "RPBE": null, "ωB97M-V on a cluster": -7.6}, "spread_in_decades": 3.3}, {"celsius": 400, "log10_per_second": {"r²SCAN+rVV10": -1.9, "HSE06-D3(BJ)": -2.4, "rev-vdW-DF2": -1.8, "RPBE": null, "ωB97M-V on a cluster": -4.6}, "spread_in_decades": 2.8}]}]}, "notes": ["HSE06-D3(BJ)'s exact exchange is on VASP's coarser grid (PRECFOCK = Fast). "], "states": {"about": "All of these are r²SCAN+rVV10's, unless a key names another method. An atom's number is its place in the cell, and a bonded neighbour is any atom within about 1.3 times the sum of the covalent radii, which at a saddle can be a mere contact. Energies count from the surface before the step, with any arriving gas far away. An imaginary wavenumber is from DFT's curvature along a direction that the optimiser's model gave, so its size is roughly a lower limit. Stiff vibrations are the harmonic ones above 1300 cm⁻¹, of the atoms around the reacting bonds alone. A slab's gap and edges are those of the whole thin slab at its k-points, surface states and underside included, so they aren't the material's own. Where a molecule has no bound empty level, its LUMO is a state of its box. The dipole is the whole cell's, and is positive where its positive end is on top. Bader's charges are from VASP's smooth valence density, in basins that critic2 found, and in tests lay up to 0.23 e from those of our DFT code (about 6% of Si's, and 10% of H's). Bader's charges are left out where their basins were doubtful, and on a slab with covalent bonds between like atoms, where their signs can mislead. Hirshfeld's are on another scale, and are usually several times smaller. ", "in_order": [{"state": "the surface before the step", "is": "a minimum", "lengths_Å": {"N143–H147": 1.01}, "stiff_vibrations_per_cm": [1524, 1529, 3501, 3502, 3601, 3602], "bonded_neighbours_Å": {"N134": "H140 1.01, H137 1.01, Si86 1.73", "N143": "H149 1.01, H147 1.01, Si89 1.73", "H147": "N143 1.01"}, "bader_charges_e": {"N134": -1.65, "N143": -1.66, "H147": 0.42}, "hirshfeld_charges_e": {"N134": -0.29, "N143": -0.29, "H147": 0.1}, "gap_eV": {"r²SCAN+rVV10": 3.7, "HSE06-D3(BJ)": 4.14}, "band_edges_from_the_vacuum_eV": {"r²SCAN+rVV10": {"highest_filled": -4.24, "lowest_empty": -0.54}, "HSE06-D3(BJ)": {"highest_filled": -4.87, "lowest_empty": -0.73}}, "dipole_e_Å": 0.75}, {"state": "the arriving gas", "is": "a molecule of PtC₉H₁₆", "lengths_Å": {"Pt160–C174": 2.06}, "stiff_vibrations_per_cm": [1448, 1462, 3008, 3096, 3112], "bonded_neighbours_Å": {"Pt160": "8 C at 2.06 to 2.35", "C174": "H176 1.09, H177 1.09, H175 1.09, Pt160 2.06"}, "hirshfeld_charges_e": {"C174": -0.2}, "homo_lumo_gap_eV": {"r²SCAN+rVV10": 4.35, "HSE06-D3(BJ)": 5.19}}, {"state": "the adsorbed complex", "is": "a minimum off the path, the lowest that was found with the gas whole, which may lie at another site", "energy_eV": -0.66, "lengths_Å": {"Pt160–C174": 2.06, "Pt160–H137": 2.98, "C174–H137": 2.52}, "bonded_neighbours_Å": {"H137": "N134 1.01", "Pt160": "8 C at 2.06 to 2.35", "C174": "H175 1.09, H176 1.09, H177 1.10, Pt160 2.06"}, "hirshfeld_charges_e": {"H137": 0.08, "C174": -0.2}, "gap_eV": {"r²SCAN+rVV10": 3.22, "HSE06-D3(BJ)": 4.09}, "dipole_e_Å": 0.72}, {"state": "the path's start", "is": "a minimum", "energy_eV": -0.57, "lengths_Å": {"H147–C174": 2.55, "Pt160–N143": 5.02, "N143–H147": 1.01, "Pt160–C174": 2.05, "Pt160–N134": 4.04}}, {"state": "saddle 1", "is": "a saddle", "energy_eV": 1.16, "lengths_Å": {"H147–C174": 2.42, "Pt160–N143": 3.06, "N143–H147": 1.01, "Pt160–C174": 2.16, "Pt160–N134": 4.56}, "angles_deg": {"N143–H147–C174": 151, "Pt160–C174–H147": 72, "H147–N143–Pt160": 59, "C174–Pt160–N143": 77}, "bonded_neighbours_Å": {"N134": "H140 1.01, H137 1.01, Si86 1.72", "N143": "H147 1.01, H149 1.01, Si89 1.72", "H147": "N143 1.01", "Pt160": "C182 2.04, C165 2.08, C178 2.10, C174 2.16, C164 2.36", "C174": "H177 1.09, H175 1.10, H176 1.10, Pt160 2.16"}, "hirshfeld_charges_e": {"N134": -0.29, "N143": -0.29, "H147": 0.07, "C174": -0.26}, "gap_eV": {"r²SCAN+rVV10": 1.05, "HSE06-D3(BJ)": 1.93}, "dipole_e_Å": 0.71, "other_bonds_since_the_reactants": "Pt160–C161, Pt160–C162 and Pt160–C166 parted"}, {"state": "intermediate 1", "is": "a minimum", "energy_eV": 0.18, "lengths_Å": {"H147–C174": 2.57, "Pt160–N143": 2.19, "N143–H147": 1.02, "Pt160–C174": 2.13, "Pt160–N134": 4.03}, "other_bonds_since_the_reactants": "Pt160–C161, Pt160–C162 and Pt160–C166 parted"}, {"state": "saddle 2", "is": "a saddle", "energy_eV": 1.4, "lengths_Å": {"H147–C174": 1.36, "Pt160–N143": 2.17, "N143–H147": 1.39, "Pt160–C174": 2.36, "Pt160–N134": 3.95}, "angles_deg": {"N143–H147–C174": 171, "Pt160–C174–H147": 54, "H147–N143–Pt160": 60, "C174–Pt160–N143": 74}, "imaginary_wavenumber_per_cm": 1336, "bonded_neighbours_Å": {"N134": "H140 1.01, H137 1.01, Si86 1.72", "N143": "H149 1.02, Si89 1.73, Pt160 2.17", "H147": "C174 1.36, Pt160 1.91", "Pt160": "H147 1.91, C182 2.03, C178 2.05, C165 2.12, C174 2.36, N143 2.17", "C174": "H177 1.09, H175 1.09, H176 1.10, H147 1.36, Pt160 2.36"}, "hirshfeld_charges_e": {"N134": -0.29, "N143": -0.3, "H147": 0.03, "C174": -0.22}, "gap_eV": {"r²SCAN+rVV10": 1.72, "HSE06-D3(BJ)": 2.6}, "dipole_e_Å": 0.57, "other_bonds_since_the_reactants": "Pt160–C161, Pt160–C162 and Pt160–C166 parted"}, {"state": "the path's end", "is": "a minimum", "energy_eV": 0.2, "lengths_Å": {"H147–C174": 1.09, "Pt160–N143": 2.0, "N143–H147": 4.12, "Pt160–C174": 5.12, "Pt160–N134": 3.8}, "bonded_neighbours_Å": {"N134": "H140 1.01, H137 1.02, Si86 1.73", "N143": "H149 1.02, Si89 1.72, Pt160 2.00", "H147": "C174 1.09", "Pt160": "N143 2.00, C182 2.02, C178 2.03, C165 2.14", "C174": "H147 1.09, H177 1.09, H175 1.09, H176 1.09"}, "hirshfeld_charges_e": {"N134": -0.29, "N143": -0.34, "H147": 0.04, "C174": -0.16}, "gap_eV": {"r²SCAN+rVV10": 1.96, "HSE06-D3(BJ)": 2.85}, "dipole_e_Å": 0.57, "other_bonds_since_the_reactants": "Pt160–C161, Pt160–C162 and Pt160–C166 parted"}, {"state": "the surface after the step", "is": "a minimum", "lengths_Å": {"Pt160–N143": 2.05, "Pt160–N134": 4.38}, "stiff_vibrations_per_cm": [1522, 3441, 3513, 3617], "bonded_neighbours_Å": {"N134": "H140 1.01, H137 1.01, Si86 1.73", "N143": "H149 1.02, Si89 1.71, Pt160 2.05", "Pt160": "C178 2.04, C182 2.04, C165 2.19, C166 2.23, N143 2.05"}, "bader_charges_e": {"N134": -1.66, "N143": -1.59, "Pt160": 0.63}, "hirshfeld_charges_e": {"N134": -0.29, "N143": -0.34}, "gap_eV": {"r²SCAN+rVV10": 2.27, "HSE06-D3(BJ)": 3.19}, "band_edges_from_the_vacuum_eV": {"r²SCAN+rVV10": {"highest_filled": -4.05, "lowest_empty": -1.78}, "HSE06-D3(BJ)": {"highest_filled": -4.62, "lowest_empty": -1.43}}, "dipole_e_Å": 0.91}, {"state": "the leaving gas", "is": "a molecule of CH₄", "lengths_Å": {"H147–C174": 1.09}, "bonded_neighbours_Å": {"H147": "C174 1.09", "C174": "H147 1.09, H176 1.09, H175 1.09, H177 1.09"}, "bader_charges_e": {"H147": -0.01, "C174": 0.06}, "hirshfeld_charges_e": {"H147": 0.04, "C174": -0.16}, "homo_lumo_gap_eV": {"r²SCAN+rVV10": 9.68, "HSE06-D3(BJ)": 10.15}}]}, "structures": {"about": "Positions in Å of the reacting groups and the atoms that hold them, with the vacuum along +z. The slab is periodic in its plane, so two bonded atoms may be printed a cell apart. The minima and saddles are r²SCAN+rVV10's.", "the path's start": "Si86 1.54 9.81 13.02; Si89 3.90 11.63 13.02; N134 2.10 8.96 14.41; H137 2.13 9.45 15.29; H140 1.83 7.99 14.51; N143 4.35 12.54 14.40; H147 3.93 12.25 15.27; H149 5.34 12.75 14.52; Pt160 2.76 9.81 18.30; C161 0.81 9.42 19.50; C162 0.53 9.14 18.13; C163 -0.45 9.86 17.27; C164 1.35 8.05 17.73; C165 2.14 7.64 18.86; C166 1.80 8.48 19.95; H167 0.34 10.18 20.10; H168 -0.14 9.87 16.22; H169 -0.58 10.90 17.59; H170 -1.44 9.38 17.33; H171 1.36 7.60 16.75; H172 2.86 6.83 18.88; H173 2.23 8.44 20.94; C174 2.52 11.58 17.29; H175 2.29 11.38 16.24; H176 3.41 12.21 17.34; H177 1.68 12.13 17.74; C178 4.43 9.49 17.12; H179 4.17 8.80 16.32; H180 5.23 9.06 17.73; H181 4.79 10.43 16.68; C182 4.08 10.85 19.50; H183 3.52 11.55 20.12; H184 4.62 10.14 20.13; H185 4.81 11.41 18.90", "saddle 1": "Si86 1.54 9.81 13.02; Si89 3.90 11.62 13.03; N134 2.12 9.01 14.43; H137 2.26 9.61 15.23; H140 1.81 8.08 14.66; N143 4.40 12.37 14.49; H147 3.74 12.93 15.01; H149 5.32 12.79 14.49; Pt160 3.93 11.88 17.48; C161 1.42 11.48 19.44; C162 1.32 10.69 18.21; C163 0.09 10.57 17.40; C164 2.53 10.05 18.01; C165 3.47 10.55 19.01; C166 2.68 11.38 19.93; H167 0.61 12.09 19.83; H168 0.25 10.03 16.47; H169 -0.32 11.56 17.16; H170 -0.69 10.06 17.97; H171 2.73 9.27 17.29; H172 4.30 9.95 19.37; H173 3.09 11.90 20.79; C174 2.71 13.61 17.09; H175 1.74 13.39 16.65; H176 3.22 14.33 16.44; H177 2.54 14.13 18.05; C178 5.49 10.49 17.26; H179 5.12 9.49 17.01; H180 6.14 10.44 18.14; H181 6.07 10.88 16.41; C182 5.40 13.26 17.78; H183 5.02 14.07 18.40; H184 6.27 12.79 18.24; H185 5.67 13.66 16.80", "saddle 2": "Si86 1.53 9.80 13.02; Si89 3.91 11.60 13.06; N134 2.08 8.96 14.42; H137 2.03 9.52 15.26; H140 1.75 8.02 14.57; N143 4.41 12.41 14.51; H147 3.69 13.29 15.30; H149 5.39 12.69 14.47; Pt160 3.83 11.82 16.52; C161 0.93 12.56 18.53; C162 0.70 11.38 17.74; C163 -0.62 10.96 17.18; C164 1.88 10.67 17.68; C165 2.93 11.41 18.39; C166 2.23 12.58 18.94; H167 0.19 13.33 18.73; H168 -0.52 10.08 16.54; H169 -1.09 11.74 16.59; H170 -1.31 10.71 18.00; H171 1.99 9.65 17.31; H172 3.65 10.89 19.01; H173 2.71 13.35 19.53; C174 3.06 14.03 16.25; H175 1.98 14.05 16.11; H176 3.50 14.89 15.71; H177 3.29 14.21 17.30; C178 4.62 9.93 16.67; H179 4.29 9.33 15.82; H180 4.31 9.42 17.59; H181 5.71 9.98 16.67; C182 5.66 12.56 17.03; H183 5.80 12.38 18.10; H184 6.43 12.04 16.45; H185 5.66 13.62 16.80", "the path's end": "Si86 1.53 9.80 13.02; Si89 3.90 11.62 13.03; N134 2.07 8.97 14.44; H137 1.89 9.50 15.29; H140 1.77 8.01 14.54; N143 4.36 12.47 14.46; H147 4.25 16.20 16.20; H149 5.29 12.88 14.39; Pt160 3.82 11.81 16.26; C161 0.75 12.67 17.73; C162 0.60 11.26 17.44; C163 -0.66 10.61 16.98; C164 1.80 10.65 17.70; C165 2.78 11.66 18.13; C166 2.03 12.91 18.18; H167 -0.03 13.42 17.60; H168 -0.51 9.53 16.84; H169 -1.01 11.03 16.03; H170 -1.46 10.75 17.71; H171 2.00 9.58 17.65; H172 3.50 11.43 18.92; H173 2.44 13.86 18.48; C174 4.44 16.83 17.07; H175 3.51 16.96 17.64; H176 4.79 17.81 16.73; H177 5.19 16.37 17.70; C178 4.70 10.08 16.89; H179 4.34 9.32 16.19; H180 4.45 9.80 17.91; H181 5.78 10.21 16.78; C182 5.33 12.93 17.00; H183 5.35 12.83 18.09; H184 6.26 12.58 16.56; H185 5.13 13.96 16.71"}, "run_times": ["search for the step's paths with the learned potential PET-MAD and D3(BJ) (185 atoms): 13,793 s on 16 vCPUs (AMD EPYC).", "first guesses at the step's saddles with the learned potential PET-MAD and D3(BJ) (185 atoms): 846 s on 16 vCPUs (AMD EPYC).", "searches for saddles and their ends with a learned potential, and not DFT, 3 runs (185 atoms): 46 to 683 s each on one shared H100.", "relaxations with a learned potential, and not DFT, 2 runs (180 to 185 atoms): 48 to 88 s each on one shared H100.", "checks of the proposed structures with the learned potential PET-MAD and D3(BJ), 2 runs (185 atoms): 84 to 1,689 s each on 8 vCPUs (AMD EPYC, Intel Xeon).", "search for the lowest product with the learned potential PET-MAD and D3(BJ) (185 atoms): 1,058 s on 16 vCPUs (AMD EPYC).", "single points of a molecule or a capped cluster in HSE06-D3(BJ), ωB97M-V, r²SCAN+rVV10, in a triple-zeta basis, in PySCF, 3 runs (5 to 26 atoms): 11 to 355 s each on 8 vCPUs (Intel Xeon).", "single points of a molecule or a capped cluster in HSE06-D3(BJ), ωB97M-V, r²SCAN+rVV10, in a triple-zeta basis, in PySCF, 5 runs (35 to 40 atoms): 431 to 770 s each on 16 vCPUs (AMD EPYC, Intel Xeon)."]}